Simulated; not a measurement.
{"step": "CH3CCHC* → CH2CCHC* + H*", "face": "Ni(111)", "about": "Part of a network of reactions for the thermal atomic layer deposition of Ni on itself. The slab was cut from the crystal at rev-vdW-DF2's lattice (a = 3.497 Å), and is 6.1 Å thick, with its lowest 50% of atoms held. It's a magnet in rev-vdW-DF2, with up to 0.7 μB on an atom, and the learned potentials that proposed its structures take no spin. In rev-vdW-DF2's tests of this slab with Cl, CO and an adatom, a finer k-mesh than the energies' moved an energy of adsorption by up to 0.01 eV (0.8%), a wider cell (where the site was the same) by 0.007 eV (0.4%), and more held layers by 0.01 eV (0.6%), where the percentages are of those energies' mean size. r²SCAN+rVV10 makes the clean slab a stronger magnet than rev-vdW-DF2 does (0.81 μB an atom against 0.65), and can stand apart on it: counted from CH₄ and H₂, it puts a C atom 0.48 eV higher, against at most 0.13 on the pure metals without spin.", "method": "Plane-wave PAW DFT in our DFT code. rev-vdW-DF2 made the structures and vibrations, from starts that learned potentials proposed, and r²SCAN+rVV10, optB88-vdW and RPBE are single points on those structures. optB88-vdW is close kin to rev-vdW-DF2, so their agreement shows little, and RPBE has no dispersion, so it binds large fragments too weakly. A star marks what is adsorbed. Each fragment is alone in its cell on a clean face, where a film that grows is crowded and rough. Energies are electronic, with no zero-point energy unless they say so. The slab is Ni64, with its lowest 32 atoms held, in a cell of 0.85 nm² by 22.5 Å, with a dipole correction. Its k-mesh is 2×2 shifted for structures and 3×3 shifted for energies, which are extrapolated from a Gaussian smearing of 0.2 eV. Each energy had a search for lower electronic states. rev-vdW-DF2's also tested for a magnet, and the other methods have spin only where it found one. Wavenumbers are with the slab held still, so by the reduced mass the stretch of a bond to one of its atoms is too low, by up to about half where that atom is much the lighter. Reactants and products are each at their lowest found, and apart, from runs that aren't among those timed here. Atoms count as bonded within 1.22 times the sum of their covalent radii plus 0.1 Å, and hollows of different stacking aren't told apart.", "search": "The learned potential PET-MAD began 18 scans and 40 guesses with the bonds half made, and refined the lowest, which it also tried at 24 other places. Another learned potential climbed from 32 copies of the lowest tops. DFT tried 1 of the lowest paths, and a lower one may exist. Moves between sites and conformers are taken to be faster than the step. One calculator jumped between all these structures, which is the likely cause of any warning on its trajectory's energy.", "known_errors": ["Against 15 barriers of small molecules on Ru, Rh, Ir and NiAl, derived from measurements (three are those of functionals that match molecular beams, one of them RPBE), the mean absolute error was 0.41 eV (46% of the mean size) in rev-vdW-DF2, 0.50 (55%) in r²SCAN+rVV10, 0.35 (39%) in optB88-vdW and 0.16 (18%) in RPBE. On average rev-vdW-DF2 put the 7 from the gas 0.56 eV (77%) too low, the 5 splittings on the surface 0.29 eV (31%) too low and the 3 recombinations 0.28 eV (22%) too high. In rev-vdW-DF2, 29 differences between them of over 0.2 eV (0.87 on average) were 58% off, and 86% had the right sign. So rev-vdW-DF2 missed our pass mark (0.2 eV and 25%, with differences under 50% off and 85% right in sign). RPBE met it. Trends between faces are barely tested. No measured case had a halogen, a precursor or a large ligand, or was on Mo or a silicide.", "A random 162 steps were searched again on PET-MAD alone, about three times as hard and from another seed. In rev-vdW-DF2 its top was over 0.1 eV lower (about 14% of a typical barrier) in 24, and that much higher in 11. Only 10 of the lower ones were converged saddles that lead to the products, and those were at most 0.5 eV lower.", "As a test of the program alone, VASP made r²SCAN+rVV10 single points on the same structures for 1099 steps of smaller fragments without spin. Its barriers differed from our DFT code's by a mean 0.004 eV (0.6% of their mean size), and by at most 0.03."], "outcome": "The top is a saddle that was converged on DFT's forces, with a negative curvature along its mode. DFT relaxations from its two sides gave the structures before and after it. Those could stop at 0.05 eV/Å, so either may be a shelf and no true minimum.", "top_above_the_reactants_eV": {"rev-vdW-DF2": 0.43, "r²SCAN+rVV10": 0.42, "optB88-vdW": 0.53, "RPBE": 0.61, "range": "0.19 eV, 38% of their mean size (0.11 eV without RPBE)"}, "reaction_energy_eV": {"rev-vdW-DF2": -0.09, "r²SCAN+rVV10": -0.1, "optB88-vdW": -0.03, "RPBE": 0.1, "range": "0.20 eV, of values near zero (0.07 eV without RPBE)", "signs": "differ, but only by RPBE's"}, "rates": {"about": "By transition-state theory, at kT/h over the highest in free energy of the top and the two sides, with no tunnelling, diffusion or count of equivalent paths. Where two fragments meet, a constant is per site, and is to be multiplied by both coverages. The adsorbate's atoms vibrate harmonically on a rigid slab, with imaginary modes and those under 50 cm⁻¹ raised to that, which understates the entropy of what is loosely bound.", "°C": [200, 300, 400], "forward": {"rev-vdW-DF2_zero_point_change_to_the_top_eV": -0.14, "rev-vdW-DF2_prefactor_over_the_top_at_300_°C_per_s": "1.7e+12", "log10_rate_constant_per_s": {"rev-vdW-DF2": [9.1, 9.7, 10.1], "r²SCAN+rVV10": [9.3, 9.8, 10.2], "optB88-vdW": [8.1, 8.8, 9.4], "RPBE": [7.3, 8.2, 8.8], "range": [2.0, 1.6, 1.4], "range_without_RPBE": [1.2, 1.0, 0.8]}}, "backward": {"rev-vdW-DF2_zero_point_change_to_the_top_eV": -0.02, "rev-vdW-DF2_prefactor_over_the_top_at_300_°C_per_s": "1.1e+13", "log10_rate_constant_per_s": {"rev-vdW-DF2": [7.6, 8.6, 9.3], "r²SCAN+rVV10": [7.7, 8.7, 9.4], "optB88-vdW": [7.3, 8.3, 9.1], "RPBE": [7.8, 8.8, 9.5], "range": [0.5, 0.5, 0.4], "range_without_RPBE": [0.4, 0.4, 0.3]}}}, "in_rev-vdW-DF2": {"apart": {"CH3CCHC*": "C to 3 Ni (×2); C to 1 Ni", "CH2CCHC*": "C to 3 Ni (×2); C to 1 Ni (×2)", "H*": "H to 3 Ni"}, "along_the_path": {"before": {"eV_against_the_top_on_the_structures_mesh": -0.43, "parting_C5–H6_Å": 1.11, "bonded": "C to 3 Ni; C to 1 Ni; C to 2 Ni"}, "top": {"eV_against_the_top_on_the_structures_mesh": 0.0, "parting_C5–H6_Å": 1.56, "bonded": "C to 3 Ni (×2); C to 1 Ni (×2); H to 1 Ni"}, "after": {"eV_against_the_top_on_the_structures_mesh": -0.4, "parting_C5–H6_Å": 2.41, "bonded": "C to 3 Ni (×2); C to 1 Ni (×2); H to 3 Ni"}}, "at_the_top": {"bonds_to_the_slab_Å": {"C1–Ni(s)": [1.82, 1.83, 1.92], "C2–Ni(s)": [2.07], "C4–Ni(s)": [1.91, 2.13, 2.19], "C5–Ni(s)": [2.07], "H6–Ni(s)": [1.56]}, "own_bonds_Å": {"C1–C2": 1.42, "C2–H3": 1.1, "C2–C4": 1.44, "C4–C5": 1.47, "C5–H7": 1.1, "C5–H8": 1.1}, "bader_charge_e": -0.76, "bader_charges_e": {"C1": -0.43, "C2": -0.07, "H3": 0.06, "C4": -0.26, "C5": -0.11, "H6": -0.05, "H7": 0.04, "H8": 0.06}, "work_function_eV": {"clean": 5.33, "with_it": 4.62}, "d_band_centre_of_the_bonded_atoms_when_clean_eV": -1.46, "moment_of_the_cell_μB": {"clean": 41.45, "with_it": 38.82}, "largest_move_of_a_slab_atom_Å": 0.16, "wavenumbers_cm-1": "917i 161 214 262 317 343 412 446 480 525 591 817 849 962 1058 1070 1135 1215 1289 1400 1626 2955 2986 3039", "structure_Å": "C1 0.00 0.00 1.19; C2 -0.84 0.81 2.00; H3 -1.37 0.41 2.87; C4 -1.07 2.16 1.55; C5 -2.09 2.99 2.18; H6 -3.20 3.66 1.31; H7 -2.77 2.49 2.89; H8 -1.76 3.97 2.54; Ni(s) -0.02 -1.50 0.14; Ni(s) -1.39 0.63 0.01; Ni(s) 1.25 0.65 0.03; Ni(s) -2.53 2.83 0.16; Ni(s) -0.02 2.82 0.10"}}, "run_times": ["a search for a fragment's poses with the learned potential PET-MAD (72 atoms): 367 s on 16 vCPUs (AMD EPYC).", "a search for a step's saddles with the learned potential PET-MAD (72 atoms): 1,021 s on 16 vCPUs (AMD EPYC).", "rev-vdW-DF2 search for a saddle and its ends in our DFT code, with the learned potential PET-MAD choosing the steps (72 atoms): 1,232 s on 16 vCPUs (Intel Xeon).", "rev-vdW-DF2 relaxation of a slab in our DFT code (64 atoms): 78 s on 16 vCPUs (AMD EPYC).", "rev-vdW-DF2 single point on a slab in our DFT code, with a search for lower electronic states, 3 runs (64 to 72 atoms): 145 to 168 s each on 16 vCPUs (AMD EPYC, Intel Xeon).", "r²SCAN+rVV10 single point on a slab in our DFT code, with a search for lower electronic states, 2 runs (64 to 72 atoms): 550 to 658 s each on 16 vCPUs (Intel Xeon).", "optB88-vdW single point on a slab in our DFT code, with a search for lower electronic states, 2 runs (64 to 72 atoms): 158 to 758 s each on 16 vCPUs (AMD EPYC, Intel Xeon).", "RPBE single point on a slab in our DFT code, with a search for lower electronic states, 2 runs (64 to 72 atoms): 173 to 316 s each on 16 vCPUs (Intel Xeon).", "searches for saddles and their ends with a learned potential, and not DFT (72 atoms): 14 s on one shared H100.", "rev-vdW-DF2 force constants of an adsorbate by finite differences in our DFT code, 2 runs (72 atoms): 452 to 554 s each on 16 vCPUs (AMD EPYC)."]}